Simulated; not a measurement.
{"formula": "Cs2MnGeCl6", "space_group": "Fm-3m", "property": "band gap", "method": {"name": "HSE06, without phonons or spin–orbit coupling", "program": "dft", "known_error": "We have no test on such magnets, and in our tests on 44 magnetic insulators of 3d metals HSE06 missed the measured gap by 0.7 eV on average."}, "notes": ["Whether the gap is direct is judged in the zone of the magnetic cell, which is twice as large as the crystal's primitive cell and folds its bands.", "Excitations within a partly filled d shell can absorb light far below this gap.", "The remaining notes are on the crystal's structure and ground state.", "r²SCAN+U+rVV10 can choose the wrong magnetic order, or give one to a crystal that really has none."], "values": {"band_gap_eV": 3.47, "gap_type": "indirect", "least_direct_gap_eV": 3.56, "sizes_of_the_largest_moments_within_atomic_spheres_μB": {"Mn": 4.47}}, "structure": {"cell": {"a": 10.339}, "sites": [["Cs", "8c", 0.25, 0.25, 0.25], ["Mn", "4a", 0, 0, 0], ["Ge", "4b", 0.5, 0.5, 0.5], ["Cl", "24e", 0.2446, 0, 0]], "relaxed_in": "r²SCAN+U+rVV10 (U = 1.7 eV on Mn)", "starting_structure": "a calculated one from the Open Quantum Materials Database"}, "ground_state": {"method": "r²SCAN+U+rVV10", "program": "dft", "energy_above_hull_meV_per_atom": 21, "band_gap_eV": 2.88, "magnetic_order": "antiferromagnetic"}, "run_times": {"this_property": ["HSE06 single point with band energies (20 atoms, 16 k-points, bands at 2 k-points, spin-polarised): 56 s on 16 vCPUs (Intel Xeon)."]}}